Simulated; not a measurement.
{"formula": "AgGeSiP3", "space_group": "Cm", "property": "point defect", "of": {"defect": "Si vacancy"}, "method": {"name": "HSE06 supercell at one k-point, with the atoms held where r²SCAN left them after a search in PBEsol, and corrected for its size", "program": "VASP 6.6.1, with our DFT code for the band gap and the permittivities, and pydefect 0.10.1 for the correction", "known_error": "This sort of defect wasn't checked systematically, but donors' levels deeper than 0.1 eV were 0.3 eV from measured ones on average, and anion vacancies' 0.5 eV; those tests had no host whose gap r²SCAN closes."}, "notes": ["Charges from +2 to −4 were calculated, in a supercell of 54 atoms whose images lie 11.3 Å apart. There, at one mean-value k-point, away from Γ, VASP relaxed 41 defect structures with PBEsol, and then, with r²SCAN, the best at each charge that the defect held. A relaxation stops, often at its first step in the second functional, once it is predicted to gain under 4 meV more in the first or 8 meV in the second, and that gain is counted. One that runs out of steps may have up to 50 meV left. The size correction (after Kumagai and Oba) uses a static permittivity of 12.0 to 12.7 by axis, from our DFT code's perturbation theory with r²SCAN. That functional gives this crystal next to no gap, so the permittivity is a rough one, from a coarse k-mesh that avoids the points of high symmetry, and with the response to a field in HSE06.", "At a charge of −2 or above, the vacancy's holes can bond the anions around it in many ways. So further starting structures brought those anions together, or moved one towards the empty site. The most promising new structures, if any, were also relaxed in r²SCAN, and count where it finds them clearly lower. A still lower one isn't ruled out.", "A shallow level's depth isn't the hybrid's own, since the model takes its mass and permittivity from the study in r²SCAN."], "caution": "Some of these results are doubtful; see the notes after them.", "values": {"host_band_gap_eV": 0.31, "stable_charges": [0, -1, -2], "transition_levels": [{"charges": "0/-1", "above_valence_band_eV": 0.04, "below_conduction_band_eV": 0.27, "kind": "shallow acceptor"}, {"charges": "-1/-2", "above_valence_band_eV": 0.18, "below_conduction_band_eV": 0.13, "kind": "shallow acceptor"}]}, "structure": {"cell": {"a": 12.743, "b": 3.753, "c": 5.608, "beta": 115.89}, "sites": [["Ag", "2a", 0, 0, 0], ["Ge", "2a", 0.3336, 0, 0.3368], ["Si", "2a", 0.6635, 0, 0.665], ["P", "2a", 0.1735, 0, 0.9139], ["P", "2a", 0.5033, 0, 0.2928], ["P", "2a", 0.8218, 0, 0.5803]], "relaxed_in": "r²SCAN", "starting_structure": "a calculated one from the Open Quantum Materials Database"}, "ground_state": {"method": "r²SCAN", "program": "our DFT code", "energy_above_hull_meV_per_atom": 22, "magnetic_order": "none"}, "notes_on_the_results": {"notes": ["VASP then ran HSE06 on two of the defect's structures and on the perfect cell, with the atoms held. Those are the states that were stable in r²SCAN or might become so, and the hybrid hasn't tested any other charge. The valence-band top is the perfect cell's highest level, moved by r²SCAN's step from its k-point to the true top, and the gap of 0.3 eV is HSE06's by our DFT code.", "As the Fermi level rises through the gap, the defect's charge goes from 0 to −1, then −2. (0/−1) is shallow: no deeper state of its hole was found, and a hydrogen-like model with a calculated band mass of 0.51 free-electron masses binds it by roughly 0.045 eV. (−1/−2) is shallow: no deeper state of its hole was found, and a hydrogen-like model with a calculated band mass of 0.51 free-electron masses binds it by roughly 0.18 eV. No positive state was found to be stable in the gap.", "Counting from the valence-band top, the study from r²SCAN's energies, in the same gap, has (0/−1) shallow, about 0.045 eV from the valence-band top by a hydrogen-like model; (−1/−2) shallow, about 0.18 eV from the valence-band top by a hydrogen-like model.", "At a charge of −2, one P atom nearby moves 1.8 Å, into the empty site, and then has 2 P at 2.20 to 2.26 Å and 1 Ag at 2.59 Å.", "At a charge of −2 it has in effect become P on Si's site beside a vacancy of P. No barrier to that change was calculated, so a plain vacancy may persist, with other levels. With so narrow a gap in r²SCAN the bands are far from parabolic, so the band mass is rough, and so is a shallow level's depth. Only the nearest neighbours are listed, so longer bonds may be left out.", "In r²SCAN the crystal's bands meet or nearly do, so its step to the valence-band top is rough.", "The remaining notes are on the crystal's structure and ground state.", "The ground state's bands, in r²SCAN, touch or overlap only slightly, and that functional can close a real gap."]}, "run_times": {"this_property": ["Our DFT code, r²SCAN single point (6 atoms, 72 k-points): 7 s on 4 vCPUs (Intel Xeon Platinum 8375C).", "Our DFT code, HSE06 single point with band energies, 2 runs (6 atoms, 135 k-points): 49 s (bands at 5 k-points) and 71 s (bands at 4 k-points) on 16 vCPUs (AMD EPYC).", "Our DFT code, r²SCAN single point with band energies (6 atoms, 144 k-points, bands at 4 k-points): 8 s on 4 vCPUs (Intel Xeon 6975P-C).", "Our DFT code, r²SCAN DFPT permittivity and Born charges with their ground state (6 atoms, 72 k-points): 14 s on one H100 GPU.", "Our DFT code, HSE06 DFPT permittivity and Born charges with their ground state (6 atoms, 72 k-points): 8.4 min on 16 vCPUs (Intel Xeon 6975P-C).", "Our DFT code, r²SCAN DFPT Γ-point phonons with their ground state (6 atoms, 72 k-points): 19 min on 4 vCPUs (Intel Xeon Platinum 8259CL).", "pydefect, finite-size charge corrections, 37 runs: 2 to 3 s each on 4 vCPUs (AMD EPYC), summing to 96 s.", "Its runs, timed or not, include those on the perfect crystal, and the semilocal search for the defect's structures."]}}